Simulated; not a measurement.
{"formula": "CdZnSn2Sb4", "space_group": "I-4", "property": "phonon spectrum", "method": {"name": "harmonic phonons by finite displacements in r²SCAN+rVV10", "program": "The DFT code for the forces and phonopy 4.13 for the interpolation, with our own scripts for the force constants and sums", "known_error": "In our tests on crystals that r²SCAN makes metals without moments, the entropy at 298 K was typically 2% from the measured one and at worst 13% too low (13 crystals), the highest optical frequency at Γ, without any longitudinal shift, typically 4% and at worst 14% (14), and the zone's boundary wasn't tested."}, "notes": ["The force constants are from frozen waves at 4 distinct wavevectors, on a superlattice that is at least 12 Å across.", "The electrons are smeared by 0.15 eV, which weakens any anomaly that comes from the Fermi surface.", "The sums over the modes are given whether or not the crystal survives to each temperature, and leave out anharmonicity, thermal expansion and the electrons' part.", "The k-points can move a metal's low modes far: in our tests a denser mesh raised one by half in one metal, and made a large imaginary one real in another.", "An instability that the Fermi surface causes between the calculated wavevectors could be missed, as could a weak one to a uniform strain.", "The Debye temperature is that of a Debye spectrum with the same mean frequency, and can lie far from the usual one, which rests on the sound waves.", "The dispersion's lines are in the reciprocal axes of the conventional cell, and run from Γ up to the wave that doubles the primitive cell. A point with * is interpolated, which is least sure for the lowest branches, and can make a real mode imaginary.", "Wavevectors q are in the reciprocal axes of the conventional cell.", "The values leave out spin–orbit coupling."], "caution": "Some of these results are doubtful; see the notes after them.", "structure": {"cell": {"a": 6.395, "c": 12.79}, "sites": [["Cd", "2a", 0, 0, 0], ["Zn", "2c", 0, 0.5, 0.25], ["Sn", "2b", 0, 0, 0.5], ["Sn", "2d", 0, 0.5, 0.75], ["Sb", "8g", 0.2356, 0.2612, 0.1295]], "relaxed_in": "r²SCAN+rVV10", "starting_structure": "a calculated one from the Open Quantum Materials Database"}, "values": {"has_imaginary_modes": false, "highest_frequency_cm-1": 194, "optical_frequencies_at_gamma_cm-1": [39, 39, 56, 62, 62, 64, 130, 134, 136, 136, 146, 154, 173, 173, 175, 181, 181, 184, 188, 188, 193], "frequencies_at_zone_boundary_cm-1": {"q = (1/2, 1/2, 0)": [31, 32, 34, 35, 40, 43, 60, 61, 104, 108, 128, 134, 150, 155, 160, 165, 174, 178, 182, 184, 184, 185, 191, 193], "q = (0, 0, 1)": [36, 36, 39, 39, 40, 43, 43, 46, 85, 89, 144, 147, 147, 148, 168, 174, 176, 176, 180, 180, 187, 188, 188, 194], "q = (1/2, 0, 1/2)": [40, 41, 45, 49, 52, 54, 64, 66, 85, 95, 117, 124, 146, 149, 160, 170, 174, 178, 180, 183, 185, 189, 189, 191]}, "dispersion_cm-1": {"(ζ, 0, 0)": {"ζ = 0": [0, 0, 0, 39, 39, 56, 62, 62, 64, 130, 134, 136, 136, 146, 154, 173, 173, 175, 181, 181, 184, 188, 188, 193], "ζ = 1/4*": [23, 29, 41, 45, 46, 52, 57, 63, 67, 119, 122, 138, 145, 147, 149, 171, 174, 176, 182, 182, 184, 188, 189, 191], "ζ = 1/2*": [39, 42, 44, 46, 53, 59, 62, 64, 83, 104, 107, 131, 138, 156, 157, 170, 173, 178, 182, 183, 185, 187, 190, 191], "ζ = 3/4*": [40, 41, 41, 45, 48, 49, 50, 53, 88, 93, 121, 138, 144, 158, 165, 172, 175, 179, 181, 183, 184, 188, 189, 190], "ζ = 1": [36, 36, 39, 39, 40, 43, 43, 46, 85, 89, 144, 147, 147, 148, 168, 174, 176, 176, 180, 180, 187, 188, 188, 194]}, "(ζ, ζ, 0)": {"ζ = 0": [0, 0, 0, 39, 39, 56, 62, 62, 64, 130, 134, 136, 136, 146, 154, 173, 173, 175, 181, 181, 184, 188, 188, 193], "ζ = 1/8*": [15, 18, 33, 40, 45, 53, 57, 62, 66, 124, 127, 141, 143, 144, 151, 172, 174, 176, 181, 183, 183, 188, 189, 192], "ζ = 1/4*": [27, 36, 41, 43, 47, 56, 60, 61, 66, 121, 125, 133, 145, 148, 151, 171, 174, 176, 180, 183, 185, 187, 189, 192], "ζ = 3/8*": [34, 36, 37, 41, 45, 46, 53, 64, 87, 121, 125, 130, 147, 152, 158, 169, 173, 177, 181, 184, 185, 185, 190, 192], "ζ = 1/2": [31, 32, 34, 35, 40, 43, 60, 61, 104, 108, 128, 134, 150, 155, 160, 165, 174, 178, 182, 184, 184, 185, 191, 193]}, "(0, 0, ζ)": {"ζ = 0": [0, 0, 0, 39, 39, 56, 62, 62, 64, 130, 134, 136, 136, 146, 154, 173, 173, 175, 181, 181, 184, 188, 188, 193], "ζ = 1/4*": [11, 11, 23, 40, 40, 54, 59, 59, 61, 132, 136, 137, 138, 138, 161, 173, 173, 175, 181, 181, 184, 188, 188, 193], "ζ = 1/2*": [22, 22, 40, 40, 45, 49, 52, 52, 55, 122, 137, 141, 142, 142, 167, 174, 174, 175, 181, 181, 185, 188, 188, 193], "ζ = 3/4*": [32, 32, 39, 39, 42, 46, 46, 49, 67, 105, 141, 146, 146, 146, 168, 175, 175, 175, 180, 180, 186, 188, 188, 193], "ζ = 1": [36, 36, 39, 39, 40, 43, 43, 46, 85, 89, 144, 147, 147, 148, 168, 174, 176, 176, 180, 180, 187, 188, 188, 194]}}, "density_of_states": {"bin_width_cm-1": 10, "percent_of_modes": [0, 0, 1, 8, 13, 8, 5, 1, 1, 1, 2, 3, 5, 2, 5, 6, 2, 12, 21, 5]}, "mean_frequency_cm-1": 121, "mean_frequency_by_element_cm-1": {"Cd": 100, "Zn": 138, "Sn": 125, "Sb": 120}, "debye_temperature_of_the_mean_frequency_K": 232, "widest_gap_cm-1": 0, "zero_point_energy_meV_per_atom": 22.5, "vibrational_free_energy_meV_per_atom": {"50 K": 21, "100 K": 14, "200 K": -14, "298 K": -53, "600 K": -217, "1000 K": -495}, "vibrational_entropy_J_per_K_mol_atoms": {"50 K": 8.2, "100 K": 18.7, "200 K": 33.5, "298 K": 43.0, "600 K": 60.1, "1000 K": 72.8}, "isochoric_heat_capacity_J_per_K_mol_atoms": {"50 K": 11.2, "100 K": 18.9, "200 K": 23.1, "298 K": 24.1, "600 K": 24.7, "1000 K": 24.9}, "isochoric_specific_heat_at_298_K_J_per_g_K": 0.214, "mean_on_site_force_constant_N_per_m": {"Cd": 86, "Zn": 86, "Sn": 136, "Sb": 128}, "rms_displacement_along_one_axis_at_298_K_Å": {"Cd": 0.141, "Zn": 0.135, "Sn": 0.117, "Sb": 0.117}, "rms_displacement_along_one_axis_at_0_K_Å": {"Cd": 0.047, "Zn": 0.051, "Sn": 0.041, "Sb": 0.041}, "rms_displacement_by_axis_at_298_K_Å": {"Cd": {"c": 0.142, "perpendicular to c": 0.141}, "Zn": {"c": 0.134, "perpendicular to c": 0.136}, "Sn": {"c": 0.115, "perpendicular to c": 0.118}, "Sb": {"c": 0.118, "perpendicular to c": 0.117}}}, "ground_state": {"method": "r²SCAN+rVV10", "program": "dft", "energy_above_hull_meV_per_atom": 4, "magnetic_order": "none"}, "notes_on_the_results": {"notes": ["The zone's boundary is listed only where a wave doubles the cell. The softest mode there has 48% of its kinetic energy on Sb, 30% on Cd and 20% on Sn, and moves the atoms mostly perpendicular to c. Cd moves furthest.", "The spectrum has no gap wider than 6 cm⁻¹.", "It's calculated as a metal, without LO–TO splitting, so if the real crystal has a gap, the top of each band of modes may be too low.", "The remaining notes are on the crystal's structure and ground state.", "In r²SCAN+rVV10, a gap as narrow as this crystal's is often half the real one, or less."]}, "run_times": {"this_property": ["r²SCAN+rVV10 single point, 59 runs: from 23 s (8 atoms, 8×8×8 k-mesh) to 3.2 min (16 atoms, 256 k-points) on 16 vCPUs (AMD EPYC), summing to 81 min.", "phonopy, phonon spectrum and thermal properties from given force constants (8 atoms): 1 s on 4 vCPUs (Intel Xeon).", "phonopy, phonon density of states from given force constants (8 atoms): 1 s on 4 vCPUs (Intel Xeon).", "phonopy, phonon dispersion from given force constants (8 atoms): 2 s on 4 vCPUs (Intel Xeon).", "Together these used 22 vCPU-hours."]}}